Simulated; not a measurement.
{"film": "amorphous In–Ga oxide (In:Ga = 1:2)", "defect": "one added Cl", "series": "Added Cl atoms in amorphous In–Ga oxide (In:Ga = 1:2), from site to site", "method": "Plane-wave PAW DFT in our DFT code, at the one k-point (¼, ¼, ¼) and at the film's own fixed lattice. r²SCAN found the structures, with the middle of a smooth cutoff at 330 eV in the searches and then at 540 eV. HSE06, DD-PBE0 and HISS are single points at those structures, at 510 eV. DD-PBE0 has 1/ε∞ = 0.284 of exact exchange, by the film's calculated ε∞, and HISS is a double range-separated hybrid. An even number of electrons was relaxed without spin, and then tested for a lower magnetic state in r²SCAN, but not in the hybrids. \"HSE06, relaxed\" is no single point, but has each structure converged again in HSE06. At each charge DFT relaxed starting structures about the site. Where a first round of those gave a form of the wanted sort, with an even number of electrons, a learned potential proposed more. The lowest form of that sort was taken, which needn't be the lowest in the cell. Where hops were searched, it then settled, step by step, into any lower minimum that it reaches with its charge kept, either over less than 0.2 eV or, if that minimum is no hop away, by a way no higher than its lowest hop. The film wasn't annealed about it. Only the ion Cl⁻ was searched, between the film's atoms or in the place of an O that it pushes out. The first starts lay within about 3.5 Å of the chosen O, and were followed wherever they relaxed to. A formation energy has the Fermi level at the same method's conduction edge, counts Cl from ½Cl₂ at rest, and has Kumagai and Oba's correction for a charge's images. The edges are from a 2×2×2 mesh through Γ. Electrons that spread over more than a quarter of the atoms are the band's, and give no value. Atoms' charges and spins, lengths and harmonic wavenumbers are r²SCAN's, the last with all but the defect's own atoms held. A free energy adds the ideal gases, those atoms' modes and an O₂'s spin states, less the chosen O's three modes for each O of the film that those atoms include or replace, and no other change in the film's vibrations or edges. To see whether the glass itself had relaxed, each of r²SCAN's forms was undone and relaxed, which can miss a gain. A form one hop away wasn't, and may include one. It's the end of a hop that was recorded, and others may end lower. In, Ga and Zn count as bonded to O, F or N within 2.65, 2.35 and 2.5 Å, and to Cl within 0.35 more. Two anions are bonded within 2.1 Å, or 2.3 with Cl. A metal's count of O leaves out an added O₂. Its bond to O is broken or made if it passes that length by 0.15 Å on both sides. Coordinates are in Å from the middle of the defect's anions, or from the O that has most of a lone hole, as are a form's distances to the chosen site and to other forms. The film's change leaves out any atom that is added or taken out, with its bonds.", "film's_making": "The film is modelled by 8 cubic, periodic and stoichiometric cells of 180 atoms, with no surface and no hydrogen of their own. A learned potential cooled each from a melt, at 10 K/ps from 1,900 to 700 K, at no pressure. r²SCAN relaxed the cells to zero pressure, though a cube keeps a shear stress of about 1 GPa, and aged them: it put a vacancy (neutral, and +2) or a proton at each O, or a hydride beside each metal atom, relaxed, undid that and relaxed again, and kept any form that was over 0.04 eV lower with no O–O or metal–metal bond. A wider search can still find lower ones. A sputtered or ALD film isn't made so, and its structure may differ.", "known_errors": "At 30 sites of ten such defects in three compositions, r²SCAN's search was repeated with up to twice the starts and other random shakes. Of their 55 forms, 51 kept their energy within 0.05 eV. The other four differed by 0.3 to 0.5 eV (20 to 35% of r²SCAN's mean gap), two each way, so a search can miss a lower form. In cells four times as large, relaxed again in r²SCAN at the lower cutoff and with no new search, 55 formation energies moved by 0.13 eV, and 39 levels by 0.12 (root mean squares; both about 9% of that gap). Those of charged added O, of two holes and of two trapped electrons moved by up to 0.5. At the same structures, 16 r²SCAN levels differed in VASP by 0.04 eV, and 47 formation energies by 0.08 (root mean squares; 3 and 6% of that gap).", "lab_check": "No energy or level of this defect in an amorphous film was compared with a measurement, so those and their trends with composition are unchecked. In crystals, the enthalpies of making ZnCl₂, GaCl₃ and InCl₃ from their metals' oxides and Cl₂, with O₂ given off, were compared with measured ones, at 298 K and with r²SCAN's harmonic modes. HSE06's were 0.06 eV off for each Cl (a root mean square; 25% of these small enthalpies), within our bar of 0.2 eV, r²SCAN's 28%, DD-PBE0's 24% and HISS's 9%. HSE06's changes between metals were off by 12% of the measured changes, within our bar of 50%. None has dispersion, which would lower these open crystals, so errors may cancel there. HSE06's gap of amorphous InGaZnO₄ is 21% under measured ones, and DD-PBE0's and HISS's are 8 to 9% over.", "cell": {"atoms": "In24 Ga48 O108", "side_Å": 13.02, "film's_density_g/cm³": 5.82}, "site": "cell 1, site 165, an O that was chosen at random, apart from its cell's others", "cell's_gap_eV": {"r²SCAN": 1.71, "HSE06": 2.76, "DD-PBE0": 3.79, "HISS": 3.72, "HSE06, relaxed": 2.85}, "calculated_static_permittivity_in_the_correction": 12.8, "charges": [{"charge": "−1", "starting_structures": "45", "it_is": "a chloride ion", "its_anions": [{"atom": "Cl", "its_metals_(and_how_many_O_each_has)": "Ga at 2.46 Å (4 O), Ga at 2.47 Å (5 O), In at 2.88 Å (5 O)", "Bader_charge_e": -0.68}], "from_the_chosen_site_Å": 4.85, "film's_change": {"furthest_move": "O by 1.14 Å", "move_over_0.5_Å": "3 O", "bonds_broken": "2 Ga–O", "bonds_made": "1 In–O and 1 Ga–O"}, "atoms_within_3.5_Å_xyz": "Cl 0.00 0.00 0.00; Ga -2.15 -1.18 0.22; Ga 0.56 -2.06 1.26; O -1.24 2.12 -1.42; In -1.77 2.17 0.70; O 2.69 0.03 -1.06; Ga -1.32 0.55 -2.51; O -2.63 0.36 1.24; O 2.16 -1.05 1.75; O -2.42 -0.69 -1.60; O -1.00 -2.87 0.17; O -0.77 -1.63 2.51; O 1.64 -2.64 -0.23; O 0.10 2.88 1.34; O 0.35 0.00 -3.35; In 2.65 2.09 -0.59; Ga 2.11 -0.25 -2.75", "its_own_atoms'_wavenumbers_cm⁻¹": [258, 232, 150], "formation_energy_eV": {"r²SCAN": -0.91, "HSE06": -0.73, "DD-PBE0": -1.21, "HISS": -1.24, "HSE06, relaxed": -0.76}, "of_which_the_images'_correction_in_r²SCAN_eV": 0.09, "to_add_for_a_free_energy_eV": {"against": "1 bar of Cl₂", "100 °C": 0.35}}], "notes": ["At charge −1, the film doesn't go back once the defect is undone, but in r²SCAN stays 0.12 eV over where it began."], "note_on_the_runs": "A run of rough relaxations has up to four, with the time of all and the steps of the longest.", "run_times": ["rough r²SCAN relaxations of a search, in our DFT code, 13 runs (180 to 181 atoms): 169 to 1,785 s each on 4 vCPUs (AMD EPYC, Intel Xeon).", "relaxations with a learned potential, and not DFT (181 atoms): 8 s on one shared H100.", "r²SCAN relaxation and single point, in our DFT code, 2 runs (180 to 181 atoms): 244 to 284 s each on 8 vCPUs (AMD EPYC).", "single points in HSE06, DD-PBE0, HISS, with the search for lower states, in our DFT code (181 atoms): 49 s on one H100.", "HSE06 relaxation and single point, in our DFT code (181 atoms): 32 s on one H100.", "r²SCAN force constants by finite differences, in our DFT code, 2 runs (180 to 181 atoms): 208 to 305 s each on 8 vCPUs (AMD EPYC).", "the molecule Cl₂ in each method, with its modes, in our DFT code (2 atoms): 572 s on 8 vCPUs (Intel Xeon).", "rough r²SCAN relaxations of a search, in our DFT code (180 atoms): 9 s on one H200.", "r²SCAN relaxation and single point, in our DFT code (180 atoms): 16 s on one H200.", "single points in HSE06, DD-PBE0, HISS, with the search for lower states, in our DFT code (180 atoms): 53 s on one H200.", "HSE06 relaxation and single point, in our DFT code (180 atoms): 28 s on one H200.", "single points in r²SCAN, HSE06, DD-PBE0, HISS, with the search for lower states, in our DFT code (180 atoms): 131 s on one H200.", "single points in HSE06, with the search for lower states, in our DFT code (180 atoms): 37 s on one H200."]}